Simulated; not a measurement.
{"formula": "LaBi2O4Cl", "space_group": "P4/mmm", "property": "refractive index and optical absorption", "method": {"name": "r²SCAN by independent particles, moved to HSE06's gap, without excitons, local fields, phonons or spin–orbit coupling", "program": "dft", "known_error": "In our tests on 54 crystals with direct gaps over 1.2 eV, it missed the refractive index measured below the gap by 3% on average, while Abbe numbers were about a quarter too high, and absorption near the edge was often only half the measured."}, "notes": ["If p, d or f levels of Bi form a band edge, spin–orbit coupling mixes them, which can brighten a weak or forbidden transition, though not one that parity forbids, and can shrink the spread between polarisations. r²SCAN misplaces the f levels of La, so the transitions from or to them are unreliable.", "The onsets share the error of HSE06's gap. In our tests on 56 compounds of Tl, Pb or Bi, HSE06 without spin–orbit coupling missed the measured gap by 0.5 eV on average, and was usually too wide.", "The remaining notes are on the crystal's structure and ground state.", "The gap in r²SCAN is typically 20 to 30% too narrow, by our tests.", "With spin–orbit coupling a gap in r²SCAN is usually too narrow, so it needn't be nearer the real one than the gap without."], "caution": "Some of these results are doubtful; see the notes after them.", "values": {"refractive_index_at_long_wavelengths": 2.23, "electronic_permittivity": 4.97, "refractive_index_at_589_nm": 2.32, "refractive_index_at_589_nm_by_polarisation": {"across c": 2.36, "along c": 2.23}, "birefringence_at_long_wavelengths": 0.121, "birefringence_at_589_nm": 0.127, "abbe_number": null, "onset_of_direct_absorption_at_1_per_μm_eV": 2.88, "onset_above_band_gap_eV": 0.68, "onset_of_direct_absorption_at_10_per_μm_eV": 4.22, "direct_absorption_at_589_nm_per_μm": 0, "efficiency_of_an_ideal_solar_cell_0.5_μm_thick_by_direct_absorption_percent": 4.4}, "structure": {"cell": {"a": 3.953, "c": 9.157}, "sites": [["La", "1a", 0, 0, 0], ["Bi", "2h", 0.5, 0.5, 0.2828], ["O", "4i", 0, 0.5, 0.1662], ["Cl", "1b", 0, 0, 0.5]], "relaxed_in": "r²SCAN", "starting_structure": "a calculated one from the Materials Project"}, "ground_state": {"method": "r²SCAN", "program": "dft", "energy_above_hull_meV_per_atom": 0, "magnetic_order": "none"}, "notes_on_the_results": {"notes": ["Every transition is moved up by 0.66 eV, which makes the least direct gap 2.76 eV, as in HSE06. The band gap in HSE06 is 2.20 eV, and without phonons nothing is absorbed between the two.", "The transition across r²SCAN's least direct gap, at Γ, is weak: its Kane energy 2|p|²/m is 0.56 eV, as a mean over polarisations (0.00 across c and 1.7 along c). The first transition at that point whose mean Kane energy is 1 eV or more lies 0.93 eV higher.", "Some polarisation reaches 1 per μm at 2.79 eV, and at 2.99 eV all of them do, a spread of 0.20 eV. By axis, it is first reached at 2.99 eV across c and 2.79 eV along c.", "Up to 10 eV, the mean ε₂, smoothed by 0.1 eV, has a peak of 9.3 at 7.2 eV.", "The mean index rises by 0.0797 from 656 to 486 nm, for an Abbe number of 16.6, which doesn't count, since with phonons the crystal would absorb some of that light across its indirect gap.", "Sunlight (AM1.5G) offers 10.6 mA/cm² above the band gap of 2.20 eV, of which a film 500 nm thick on a mirror, with no reflection at its front, absorbs 2.6 by direct transitions. With only the radiative loss of a perfect absorber with that gap, a film's efficiency would be 4.4%. With so indirect a gap a real film also absorbs with a phonon's help, as silicon does, and could be far more efficient.", "Spin–orbit coupling, which is left out, narrows the least direct gap by 0.17 eV, and may move the onsets by as much."]}, "run_times": {"this_property": ["HSE06 single point with band energies (8 atoms, 64 k-points, bands at 2 k-points): 10 s on 16 vCPUs (AMD EPYC).", "r²SCAN single point with independent-particle optics (8 atoms, 147 k-points, 77 bands, k·p interpolation between the k-points): 23 s on 4 vCPUs (AMD EPYC).", "r²SCAN single point with independent-particle optics (8 atoms, 147 k-points, 1 k-point for the optics, 25 empty bands): 6 s on 4 vCPUs (AMD EPYC).", "Together these used 4.6 vCPU-minutes."]}}